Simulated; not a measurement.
{"formula": "Li2InBr3", "space_group": "P-4m2", "property": "spin–orbit splittings at the band edges", "method": {"name": "r²SCAN with spin–orbit coupling", "program": "dft", "known_error": "In our tests on 11 semiconductors with no atom heavier than tellurium, r²SCAN's split-off energies were typically 5% under the measured ones (in Carrier and Wei, arXiv:cond-mat/0403409), while its gaps are usually too narrow, and its spin splittings have had only one test against measurement (Sakano et al., arXiv:1205.3005)."}, "notes": ["The bands, and so the gap, were made self-consistent with spin–orbit coupling, with no atom moved.", "Coordinates of k are in the reciprocal axes of the conventional cell.", "The remaining notes are on the crystal's structure and ground state.", "The gap of a halide in r²SCAN+rVV10 is typically 25 to 35% too narrow, by our tests."], "structure": {"cell": {"a": 3.993, "c": 9.97}, "sites": [["Li", "2g", 0, 0.5, 0.35], ["In", "1a", 0, 0, 0], ["Br", "1d", 0, 0, 0.5], ["Br", "2f", 0.5, 0.5, 0.1945]], "relaxed_in": "r²SCAN+rVV10", "starting_structure": "a calculated one from the Alexandria database"}, "values": {"r²SCAN_gap_without_the_coupling_eV": 3.19, "r²SCAN_gap_with_the_coupling_eV": 3.14, "valence_top_at": "near k = (0.18, 0.18, 0.02)", "conduction_bottom_at": "Z", "valence_spin_splitting_meV": 37, "conduction_spin_splitting_meV": 0, "conduction_spin_splitting_coefficient_α_eV_Å": "under 0.05"}, "ground_state": {"method": "r²SCAN+rVV10", "program": "dft", "energy_above_hull_meV_per_atom": 44, "magnetic_order": "none"}, "notes_on_the_results": {"notes": ["Without the coupling, neither edge is a threefold level that lies clear of the other bands, so no split-off energy is given.", "Spins at the valence edge: the band's two branches lie 37 meV apart. The edge is a valley away from the k-points at which time reversal makes them meet, so it has no linear coefficient. Of such points the band comes nearest to the edge at R, 125 meV lower, near which its branches part by 2αk, with α of 0.07 eV Å along [1 0 0] and next to nothing across it.", "Spins at the conduction edge: the band's two branches lie within 1 meV of each other. Near Z they have no splitting that is linear in k, or one with a coefficient under 0.05 eV Å. The fit gives about 0.026, which is too small to be resolved here."]}, "run_times": {"this_property": ["r²SCAN single point, 2 runs (6 atoms): 9 s (64 k-points) and 10 s (256 k-points) on 4 vCPUs (Intel Xeon).", "r²SCAN single point with band energies, 3 runs (6 atoms, 64 k-points): from 8 s (bands at 11 k-points) to 18 s (bands at 63 k-points) on 4 vCPUs (Intel Xeon), summing to 39 s.", "r²SCAN+SOC single point with band energies (6 atoms, 64 k-points, with a search for the band edges over many further k-points): 5 s on 16 vCPUs (AMD EPYC).", "Together these used 5.2 vCPU-minutes."]}}